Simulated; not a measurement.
{"formula": "Sn5Sb", "space_group": "P6/mmm", "property": "plasma frequency and Fermi velocity", "method": {"name": "r²SCAN", "program": "The DFT code and BoltzTraP2 26.3.1", "known_error": "In our tests on 28 metals, its plasma frequencies missed the measured ones by 13% in the median and were mostly too high, most of all in the magnets Fe and FeSn, at 1.7 and 2.6 times the measured."}, "notes": ["BoltzTraP2 interpolated the bands from 1632 irreducible k-points. The sums over the Fermi surface are at 300 K, without spin–orbit coupling. The plasma frequency is Drude's, unscreened. All electrons are taken to have one mean free path λ, which isn't calculated. Correlations that make electrons heavier are left out.", "The remaining notes are on the crystal's structure and ground state.", "r²SCAN puts grey tin, the reference for Sn, about 0.1 eV per atom too far below white tin, the metal (against the real difference in Mehl et al., arXiv:2010.07168). So a metal's formation energy can be about 0.1 eV too high for each Sn atom, as our fit to measured intermetallics also finds, with a wide scatter. That changes its energy above the hull only where elemental Sn is a competing phase."], "structure": {"cell": {"a": 5.626, "c": 6.117}, "sites": [["Sn", "1a", 0, 0, 0], ["Sn", "2c", "1/3", "2/3", 0], ["Sn", "2d", "1/3", "2/3", 0.5], ["Sb", "1b", 0, 0, 0.5]], "relaxed_in": "r²SCAN", "starting_structure": "a calculated one from the Alexandria database"}, "values": {"plasma_frequency_eV": 8.96, "rms_fermi_velocity_1e5_m_per_s": 13.6, "resistivity_times_mean_free_path_1e-16_ohm_m2": 8.58, "lowest_plasma_frequency_eV": 8.19, "highest_plasma_frequency_eV": 9.33, "resistivity_times_mean_free_path_along_best_axis_1e-16_ohm_m2": 8.15, "resistivity_times_mean_free_path_along_worst_axis_1e-16_ohm_m2": 9.58}, "ground_state": {"method": "r²SCAN", "program": "dft", "energy_above_hull_meV_per_atom": 143, "magnetic_order": "none"}, "notes_on_the_results": {"notes": ["The plasma frequency is 9.33 eV in the ab plane and 8.19 along c, with a root mean square of 8.96. On their own k-mesh, these sums have 0.46 states per eV and atom at the Fermi level.", "The resistivity times λ is 8.15 × 10⁻¹⁶ Ω m² in the ab plane and 9.58 along c, with a harmonic mean of 8.58."]}, "run_times": {"this_property": ["r²SCAN single point with band energies, 2 runs (6 atoms, 7×7×7 k-mesh): 12 s (bands at 50 k-points) and 15 s (bands at 114 k-points) on 4 vCPUs (AMD EPYC).", "r²SCAN single point with band energies, 7 runs (6 atoms, 7×7×7 k-mesh): from 8 s (bands at 240 k-points) to 19 s (bands at 1,632 k-points) on 16 vCPUs (AMD EPYC), summing to 80 s.", "BoltzTraP2, band interpolation and Boltzmann transport, 5 runs (6 atoms, 9 bands): from 16 s (50 irreducible k-points) to 38 s (1,632 irreducible k-points) on 4 vCPUs (AMD EPYC), summing to 1.8 min.", "Together these used 30 vCPU-minutes."]}}